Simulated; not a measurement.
{"formula": "Sc2FeZn", "space_group": "P4/mmm", "property": "relaxed structure and formation energy", "method": {"name": "r²SCAN", "program": "dft", "known_error": "On magnetic metals in our tests, it missed measured formation enthalpies by 0.08 eV per atom and volumes by 2% on average. Its competing phases and elements may have used any of our builds. Put on one zero, their energies agreed within 0.13 meV per atom in nine of ten, but about one magnetic run in fifty ended in another state."}, "notes": ["A learned potential took the relaxation's first steps, and DFT finished it. No distortion of lower symmetry was looked for, except any that an order of spins or orbitals brings, so the crystal may be unstable against one.", "The hull is built from a list of measured and predicted phases of these elements, in the same method. Most of those were relaxed by a learned potential and then loosely by DFT, which in a few left the potential's cell as it was.", "In our tests the cohesive energies of 22 transition metals missed by 0.4 eV per atom on average, and a compound carries its elements' errors in proportion.", "The states at the Fermi level are averaged over about 0.1 eV.", "The formation energy is relative to hcp Sc (ferromagnetic in r²SCAN, unlike the real metal; the moments lower that metal by about 40 meV per Sc atom), ferromagnetic bcc Fe and hcp Zn.", "r²SCAN puts the magnetic metals Cr, Fe and Co too low in energy beside many of their compounds, so one that has been made can seem unstable, most of all where that element is among its competing phases. In our tests, the formation energies of CoSb, Co₂P, Zr₂Co, HfCo₂, FeGe, FeSi and Cr₃Si lay about 0.1 to 0.2 eV per atom above measured ones, but those of Pt's alloys with Cr or Fe (CrPt₃, FePt, FePt₃ and Fe₃Pt) lay about as far below.", "r²SCAN can give a metal moments that are too large, or that the real one lacks, and can choose the wrong order."], "values": {"formation_energy_eV_per_atom": -0.177, "energy_above_hull_meV_per_atom": 97, "cohesive_energy_eV_per_atom": 3.72, "band_gap_eV": 0.0, "states_at_fermi_level_per_eV_per_atom": 0.92, "unenhanced_sommerfeld_coefficient_mJ_per_K2_per_mol_of_atoms": 2.17, "density_g_per_cm3": 4.95, "volume_Å3_per_atom": 17.71, "magnetic_order": "ferromagnetic", "kind_of_order_is_decided_in_this_method": true, "net_moment_μB_per_formula_unit": 1.21, "dimensions_of_bonding": 3, "is_polar": false, "nearest_neighbours_Å": {"Sc–Fe": 2.8, "Sc–Zn": 2.89}, "neighbours": {"Sc": "4 Fe at 2.80 Å, 4 Zn at 2.89 Å and 6 Sc (1 at 3.20, 4 at 3.25 and 1 at 3.53 Å)", "Fe": "8 Sc at 2.80 Å, 4 Fe at 3.25 Å and 2 Zn at 3.36 Å", "Zn": "8 Sc at 2.89 Å, 4 Zn at 3.25 Å and 2 Fe at 3.36 Å"}, "lowest_mixture_of_other_formulas": [{"formula": "ScFe2", "space_group": "Fd-3m", "share_of_atoms": 0.375, "formation_energy_eV_per_atom": -0.164, "structure_is_from": "the Materials Project"}, {"formula": "Sc2Zn", "space_group": "Pnma", "share_of_atoms": 0.375, "formation_energy_eV_per_atom": -0.295, "structure_is_from": "OQMD"}, {"formula": "ScZn", "space_group": "Pm-3m", "share_of_atoms": 0.25, "formation_energy_eV_per_atom": -0.407, "structure_is_from": "the Materials Project"}], "energy_above_that_mixture_meV_per_atom": 97}, "structure": {"cell": {"a": 3.246, "c": 6.722}, "sites": [["Sc", "2g", 0, 0, 0.2378], ["Fe", "1c", 0.5, 0.5, 0], ["Zn", "1d", 0.5, 0.5, 0.5]], "relaxed_in": "r²SCAN", "before_relaxation": {"source": "a calculated one, made by putting other elements into a structure from the Materials Project or the Crystallography Open Database and relaxing it with the learned potential PET-OMat", "space_group": "P4/mmm", "cell": {"a": 3.15, "c": 6.841}, "sites": [["Sc", "2g", 0, 0, 0.2187], ["Fe", "1c", 0.5, 0.5, 0], ["Zn", "1d", 0.5, 0.5, 0.5]]}}, "notes_on_the_results": {"notes": ["Another structure of this formula, one built by analogy with a form of Sc₂RuZn, in space group Fm-3m, lies 57 meV per atom above the crystal."]}, "run_times": {"relaxation_and_ground_state": ["r²SCAN single point, 10 runs: from 5 s (4 atoms, 576 k-points, light settings) to 76 s (8 atoms, 800 k-points, spin-polarised) on 4 vCPUs, summing to 4.1 min.", "r²SCAN single point, 2 runs (16 atoms, spin-polarised): 7 s (144 k-points, light settings) and 17 s (324 k-points) on 16 vCPUs.", "r²SCAN relaxation, 2 runs (4 atoms): 13 s (512 k-points, 6 steps) and 30 s (576 k-points, spin-polarised, 12 steps) on 4 vCPUs.", "r²SCAN relaxation, 4 runs: from 13 s (8 atoms, 256 k-points, spin-polarised, 6 steps) to 22 s (4 atoms, 2,800 k-points, spin-polarised, 4 steps) on 16 vCPUs, summing to 69 s.", "r²SCAN single point (4 atoms, 576 k-points, spin-polarised, light settings): 34 s on 4 vCPUs (Intel Xeon).", "r²SCAN single point with band energies (4 atoms, 2,800 k-points, bands at 269 k-points, spin-polarised): 13 s on 16 vCPUs (Intel Xeon).", "Together these used 50 vCPU-minutes."]}}